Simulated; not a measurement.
{"formula": "Ni3Sn", "space_group": "Pm-3m", "property": "core-level shift in X-ray photoemission", "of": {"line": "Ni 2p", "reference": "NiAl, in space group 221"}, "method": {"name": "r²SCAN without spin–orbit coupling, with a core electron lifted to the Fermi level on one atom in a supercell of 64 atoms, and the valence electrons relaxed (ΔSCF). Our own script subtracts the reference crystal's result", "program": "VASP 6.6.1", "known_error": "In our tests on 43 lines of metals it missed the measured shifts by 0.3 eV on average, and Pd's and Pt's in intermetallics were about 0.6 too high."}, "notes": ["A positive shift is a higher binding energy than the reference's. The initial-state part is from the level's depth in the ground state, and the screening part is positive where the hole is screened less well than in the reference. Satellites, vibrations and surfaces are left out.", "The level's depth is from the crystal's own cell, and the screening part from two runs of the supercell with the same settings, with the hole and without. There the hole's atom is a species of its own, and the others may have softer PAW files.", "The reference was calculated at its measured structure."], "values": {"binding_energy_from_the_fermi_level_eV": 852.05, "binding_energy_shift_eV": -0.75, "initial_state_part_eV": -0.5, "screening_part_eV": -0.25, "counted_from": "the Fermi level", "reference_counted_from": "the Fermi level"}, "structure": {"cell": {"a": 3.688}, "sites": [["Ni", "3c", 0, 0.5, 0.5], ["Sn", "1a", 0, 0, 0]], "relaxed_in": "r²SCAN", "starting_structure": "a measured one from the Crystallography Open Database"}, "ground_state": {"method": "r²SCAN", "program": "our DFT code", "energy_above_hull_meV_per_atom": 6, "magnetic_order": "none"}, "run_times": {"this_property": ["VASP, r²SCAN ground state with its core levels, 2 runs: 33 s (2 atoms, 8,788 k-points) and 47 s (4 atoms, 4,394 k-points) on 16 vCPUs (Intel Xeon).", "VASP, r²SCAN ΔSCF core-level binding energy from a ground state and a core-hole run, 2 runs: 3.7 min (32 atoms, 4×4×4 k-mesh) and 14 min (64 atoms, 3×3×3 k-mesh) on 16 vCPUs (AMD EPYC).", "Together these used 5.0 vCPU-hours.", "Its runs, timed or not, include those on its reference."]}}